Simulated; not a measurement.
{"formula": "Mg2HgZnS4", "space_group": "I-42m", "property": "point defect", "of": {"defect": "Al on Zn's site"}, "method": {"name": "r²SCAN supercell at one k-point, searched from several starting structures in PBEsol, corrected for its size, and set against HSE06's band edges", "program": "VASP 6.6.1, with our DFT code for the band edges and the permittivity, and pydefect 0.10.1 for the correction"}, "notes": ["Charges from +1 to −1 were calculated, in a supercell of 48 atoms whose images lie 10.6 Å apart. There, at one mean-value k-point, away from Γ, VASP relaxed ten defect structures with PBEsol, and then, with r²SCAN, the best at each charge that the defect held. A relaxation stops, often at its first step in the second functional, once it is predicted to gain under 4 meV more in the first or 8 meV in the second, and that gain is counted. One that runs out of steps may have up to 50 meV left. The size correction (after Kumagai and Oba) uses a static permittivity of 9.2 to 9.3 by axis.", "The remaining notes are on the crystal's structure and ground state.", "The gap in r²SCAN is typically 20 to 30% too narrow, by our tests."], "caution": "Some of these results are doubtful; see the notes after them.", "values": {"host_band_gap_eV": 2.79, "stable_charges": [1, 0], "further_charges_may_be_stable": true, "transition_levels": [{"charges": "+1/0", "above_valence_band_eV": null, "below_conduction_band_eV": null}], "formation_energy_with_fermi_level_at_valence_band_top_eV": {"+1": -1.74, "0": null, "-1": 4.15}, "formation_energy_with_fermi_level_in_mid_gap_eV": -0.35, "growth_for_these_energies": {"favours_the_defect": "most", "chemical_potentials_from_elements_at_0_K_eV": {"Al": -2.51, "Zn": -1.48}, "in_equilibrium_with": ["the phases into which the crystal would decompose, in its place", "elemental Hg", "solid HgS from the Materials Project", "solid ZnS from the Materials Project", "solid ZnAl₂S₄ from the Materials Project"]}, "unpaired_electrons": {"+1": 0, "0": 1}}, "structure": {"cell": {"a": 5.691, "c": 11.155}, "sites": [["Mg", "4d", 0, 0.5, 0.25], ["Hg", "2a", 0, 0, 0], ["Zn", "2b", 0, 0, 0.5], ["S", "8i", 0.2326, 0.2326, 0.374]], "relaxed_in": "r²SCAN", "starting_structure": "a calculated one from the Alexandria database"}, "ground_state": {"method": "r²SCAN", "program": "our DFT code", "energy_above_hull_meV_per_atom": 29, "magnetic_order": "none"}, "notes_on_the_results": {"notes": ["Aligned by the mean electrostatic potential, HSE06's valence-band top lies 0.43 eV below r²SCAN's, and its conduction-band bottom 0.18 eV above r²SCAN's, whose gap is 2.18 eV with the supercell's settings. These values leave out spin–orbit coupling, which hardly changes the ground state's gap. Unless it is said below, a deep level stays put while those edges move, so its depth changes by that edge's shift.", "It isn't known whether the defect can turn negative.", "At a charge of +1, it has 4 S at 2.27 Å, where Zn had 4 S at 2.34 Å. At a charge of 0 the defect has the localised electron. 43% of its orbital is on one Hg, with 45% in all on four S nearby. The Hg's 4 bonds to S, of 2.54 to 2.71 Å, lengthen by between 0.15 and 0.22 Å.", "At a charge of −1 it or the atoms near it can rearrange, but the best such structure that was found misses being stable by 0.44 eV where it comes nearest: it has 4 S at 2.26 to 2.40 Å and 1 Hg at 2.72 Å, where Zn had 4 S at 2.34 Å, and lies 0.3 Å off the site, and one Hg atom has moved 1.3 Å towards the defect's site.", "These energies put the crystal 29 meV per atom above its competing phases of other formulas, which is within the functional's error, so it is taken as level with them, which narrows the chemical potentials' range or fixes them.", "At a charge of −1 the extra electrons spread widely from each of the search's usual starting structures that settled in PBEsol, whose conduction band lies too low. So three distorted starting structures were relaxed again at a k-point where that band lies 0.44 eV higher. The lowest structure that kept those electrons localised was relaxed in r²SCAN at the usual k-point, and kept them there too.", "These further numbers aren't settled. The distortion that traps the electron costs 0.68 eV, so that its light would peak at 2.00 eV.", "At a charge of 0 the electron is loosely trapped. In our tests such ones came out up to 1.1 eV deeper than in HSE06, so that charge's energy and levels aren't settled.", "These numbers aren't settled, and are only for information. With the Fermi level at the valence-band top, the formation energy came out at 0.93 eV at a charge of 0. A localised carrier's energy is from an orbital of the distorted cell without it, and moves with its band edge from r²SCAN to HSE06. Counted from the valence-band top, the runs put the level (+1/0) at 2.67 eV.", "With the Fermi level less than 1.74 eV above the valence-band top its energy is below zero, so it would form until it had pushed the Fermi level back.", "Only the nearest neighbours are listed, so longer bonds may be left out. HSE06 often makes so wide a gap too narrow, by a few tenths of an eV or, in the widest, by over 2 eV, so levels may lie further from one edge or both than is given, and one just inside the true gap may be missed. The edges' error also passes into the formation energies of charged states, and of those with a shallow or localised carrier."], "on_the_method": {"known_error": "Twenty donors' levels were 0.15 eV from measured ones on average, but the seven deeper than 0.1 eV were 0.4 off and the worst 1.4; formation energies were 0.5 eV off for Schottky and Frenkel pairs, nearly all in halides, and a like calculation of neutral oxygen vacancies was 0.8 eV off."}}, "run_times": {"this_property": ["Our DFT code, r²SCAN single point (8 atoms, 75 k-points): 4 s on 4 vCPUs (AMD EPYC).", "Our DFT code, HSE06 single point (8 atoms, 75 k-points): 25 s on 16 vCPUs (AMD EPYC).", "Our DFT code, r²SCAN single point with band energies (8 atoms, 5×5×5 k-mesh, bands at 4 k-points): 6 s on 4 vCPUs (AMD EPYC).", "Our DFT code, r²SCAN DFPT Γ-point phonons, permittivity and Born charges with their ground state (8 atoms, 75 k-points, further k-points of its own for the field's response): 23 s on 16 vCPUs (AMD EPYC).", "pydefect, finite-size charge corrections, 14 runs: 2 to 3 s each on 4 vCPUs (AMD EPYC), summing to 33 s.", "Its runs, timed or not, include those on the perfect crystal, and any on an element, but not those behind its hull of competing phases."]}}